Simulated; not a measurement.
{"formula": "Ba2PuHfO6", "space_group": "R-3", "property": "band gap", "method": {"name": "HSE06, without phonons or spin–orbit coupling", "program": "dft", "known_error": "We have no test on such magnets, and in our tests on four magnetic dioxides of actinides HSE06 missed the measured gap by 0.3 eV on average."}, "notes": ["Whether the gap is direct is judged in the zone of the magnetic cell, which is twice as large as the crystal's primitive cell and folds its bands.", "Spin–orbit coupling, which is left out, splits a partly filled f shell, and may change this gap markedly.", "The remaining notes are on the crystal's structure and ground state.", "A partly filled 5f shell has several states in r²SCAN, and a calculation can end in one that is up to 0.1 eV per atom above the lowest, with another gap and another ranking of the magnetic orders.", "r²SCAN puts the filled 5f levels of plutonium too high and the empty ones too low, so the real gap may be much wider than r²SCAN's, as it was by 1.5 to 2 eV in our tests of three dioxides.", "r²SCAN can choose the wrong magnetic order, or give one to a crystal that really has none."], "caution": "The crystal's structure or ground state is in some doubt; see the notes after the results.", "structure": {"cell": {"a": 6.062, "c": 14.739}, "sites": [["Ba", "6c", 0, 0, 0.2507], ["Pu", "3a", 0, 0, 0], ["Hf", "3b", 0, 0, 0.5], ["O", "18f", 0.0109, 0.4638, 0.248]], "relaxed_in": "r²SCAN", "starting_structure": "a calculated one from the Open Quantum Materials Database"}, "values": {"band_gap_eV": 3.76, "gap_type": "indirect, but nearly direct", "least_direct_gap_eV": 3.78, "band_gap_with_spin_orbit_eV": null}, "ground_state": {"method": "r²SCAN", "program": "dft", "energy_above_hull_meV_per_atom": 23, "band_gap_eV": 1.26, "band_gap_with_spin_orbit_eV": 1.46, "magnetic_order": "antiferromagnetic"}, "notes_on_the_results": {"notes": ["HSE06 with spin–orbit coupling isn't set up here for magnets. The change that the coupling makes in r²SCAN would leave a gap of 3.96 eV, but what it does to this partly filled shell there needn't hold in HSE06.", "The remaining notes are on the crystal's structure and ground state.", "The ground state's moments on plutonium are the spins alone, without the orbital moments that spin–orbit coupling brings. The real moments on plutonium, and their order, may be quite different, or they may vanish."]}, "run_times": {"this_property": ["HSE06 single point with band energies, 2 runs (20 atoms, 25 k-points, bands at 4 k-points, spin-polarised): 3.8 to 5.2 min each on 16 vCPUs.", "PBEsol+U single point, 2 runs (20 atoms, 16 k-points, spin-polarised): 7 to 9 s each on 4 vCPUs (AMD EPYC).", "PBEsol+U search for the lowest filling of the orbitals (20 atoms, 16 k-points, spin-polarised, light settings): 66 s on 4 vCPUs (AMD EPYC).", "Together these used 2.5 vCPU-hours."]}}